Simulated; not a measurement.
{"formula": "Rb3Y2HfS6", "space_group": "C2/m", "property": "optical response and colour of a metal", "method": {"name": "r²SCAN+rVV10", "program": "dft", "known_error": "In our tests on 21 metals, its reflectance near 633 nm missed the measured one by 4 percentage points in the median, but by 19 to 28 in copper, TiN and AuAl₂, and in an earlier test by 38 in VN."}, "notes": ["The spectrum is that of independent particles, without local fields or spin–orbit coupling. The free electrons' damping isn't calculated, but taken as 0.1 eV. The transitions between bands are smeared by 0.1 eV, and their lifetimes, which would smooth peaks and dips, are left out.", "A reflectance is a flat surface's at normal incidence, and the colour is that of its mirror reflection in daylight. They and ε are means over polarisations. The film is free-standing and has that mean ε, and the sunlight is AM1.5G. The sphere is far smaller than the wavelength, and a value for a range is a mean over photon energy.", "The lowest plasmon is taken as the first energy at which ε₁ rises through zero with an ε₂ under 2, or under 5 if that zero is sharp. The strongest peak of energy loss can lie far higher."], "structure": {"cell": {"a": 6.805, "b": 11.789, "c": 7.952, "beta": 106.62}, "sites": [["Rb", "2a", 0, 0, 0], ["Rb", "4g", 0, 0.3289, 0], ["Y", "4h", 0, 0.1662, 0.5], ["Hf", "2d", 0, 0.5, 0.5], ["S", "4i", 0.2485, 0, 0.6941], ["S", "8j", 0.2221, 0.3419, 0.6921]], "relaxed_in": "r²SCAN+rVV10", "starting_structure": "a calculated one from the Alexandria database"}, "values": {"unscreened_plasma_energy_of_free_electrons_eV": 2.15, "least_unscreened_plasma_energy_over_polarisations_eV": 1.37, "polarisation_of_plasmon_and_onset": "in the direction in which the crystal conducts best", "lowest_plasmon_eV": 1.14, "interband_onset_eV": null, "width_of_clear_window_above_plasmon_eV": 2.2, "reflectance_percent": {"450 nm": 16, "550 nm": 14, "633 nm": 14, "650 nm": 14}, "permittivity_at_633_nm": {"ε1": 4.8, "ε2": 1.1}, "interband_ε2": {"0.5 eV": 1.4, "0.75 eV": 0.26, "1 eV": 0.04, "1.25 eV": 0.06, "1.5 eV": 0.15, "2 eV": 1.1, "3 eV": 0.27, "5 eV": 3.4}, "colour_CIELAB": {"L*": 45, "a*": 1, "b*": -4, "C*": 4}, "sunlight_absorbed_by_an_opaque_piece_percent": 78, "daylight_through_a_10_nm_film_percent": 88, "width_of_hyperbolic_range_eV": 0.37, "absorption_of_a_small_sphere_in_water_um2_per_um3": {"400 to 700 nm": 2.2, "700 to 1350 nm": 5.3}, "mean_interband_ε2_from_800_to_2500_nm": 0.23}, "ground_state": {"method": "r²SCAN+rVV10", "program": "dft", "energy_above_hull_meV_per_atom": 41, "magnetic_order": "none"}, "notes_on_the_results": {"notes": ["The free electrons' plasma energy is 2.15 eV (2.5 along a, 2.4 along b and 1.4 perpendicular to the ab plane). The plasmon is given for light polarised in the direction in which the crystal conducts best. With the transitions between bands, the lowest plasmon lies at 1.14 eV, where that polarisation's ε₁ rises through zero and ε₂, with the free electrons' part, is 0.46.", "Up to 8 eV, the mean ε₂ of the transitions between bands has local peaks of 1.1 at 2.0 eV, 7.6 at 3.7 eV and 7.9 at 6.4 eV. For light polarised in the direction in which the crystal conducts best, the ε₂ of the transitions between bands is already over 1 at 0.3 eV, the lowest energy that is looked at, so no onset is given. But it falls under 1 higher up. Counting only energies below 5 eV, it stays there longest from 0.56 eV, and that stretch ends at 3.34 eV. It stays under 1 from the plasmon up to 3.34 eV, which is a clear window of 2.20 eV.", "At 633 nm, depending on the polarisation, the reflectance runs from 11 to 21%, a contrast of 10 points.", "Between 0.5 and 5 eV, a small sphere of it in water absorbs with its most prominent peak at 0.90 eV, where its cross-section for each volume is 69 μm² per μm³ and ε is −3.4 + 0.92i for the polarisation that absorbs most. The sphere's plasmon needs ε₁ near −3.5 and a small ε₂.", "From 0.72 eV to 1.09 eV the crystal is hyperbolic: ε₁ is negative for one polarisation and positive for another, and in both larger in size than ε₂. The loss matters least at 0.82 eV, where ε is −5.5 + 1.3i along a and 1.8 + 0.42i perpendicular to the ab plane. Its lower end is set by the positive ε₁, and just beyond it ε is 0.58 + 0.67i perpendicular to the ab plane. Its upper end is set by the negative ε₁, and just beyond it ε is −0.48 + 0.50i along a.", "The remaining notes are on the crystal's structure and ground state.", "The ground state's Fermi level lies about 0.4 eV above a gap of about 2.4 eV, with 1 electron between them for every 12 atoms."]}, "run_times": {"this_property": ["r²SCAN+rVV10 single point with independent-particle optics (12 atoms, 245 k-points, 157 bands, k·p interpolation between the k-points): 23 s on 16 vCPUs (AMD EPYC)."]}}